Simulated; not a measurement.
{"formula": "CoSn(PO4)2", "space_group": "P2_1/m", "property": "electric field gradients and quadrupole couplings", "method": {"name": "r²SCAN+U (U = 2.3 eV on Co)", "program": "dft", "known_error": "In our tests on 74 crystals, none a known magnet or with a U, 83 quadrupole couplings lay typically 10% from the measured ones, but small ones can be far off, and in four salts with nearly degenerate d orbitals Fe's Mössbauer splittings were mostly 1.6 to 3 times too large."}, "notes": ["The gradients are for atoms at rest. Vzz is the tensor's principal value of largest size. A coupling is the size of eQVzz/h, for the isotope's tabulated quadrupole moment Q (Stone, IAEA, INDC(NDS)-0833, 2021). A site's number counts its element's sites in the structure's order.", "Spin–orbit coupling is left out, which can move the gradients at and beside Sn. In our tests it moved some heavy elements' by next to nothing, and Bi's in Bi₂Se₃ by over half.", "The gradients are those of the magnetic state, whose order, uneven filling of the orbitals or slight distortion can give a site a gradient or an asymmetry that the structure's symmetry forbids. Where it makes a site's atoms differ, the largest is given. An NQR line leaves out the hyperfine field of that order, which would split it.", "The remaining notes are on the crystal's structure and ground state.", "In our tests on oxides, the gap in r²SCAN with a U missed measured ones by 0.5 eV on average, and was about as often too wide as too narrow.", "r²SCAN+U can choose the wrong magnetic order, or give one to a crystal that really has none."], "caution": "Some of these results are doubtful; see the notes after them.", "structure": {"cell": {"a": 4.89, "b": 5.892, "c": 9.903, "beta": 90.52}, "sites": [["Co", "2e", 0.0776, 0.25, 0.2202], ["Sn", "2e", 0.4354, 0.25, 0.7217], ["P", "2e", 0.6127, 0.25, 0.4095], ["P", "2e", 0.872, 0.25, 0.9094], ["O", "2e", 0.1776, 0.25, 0.8771], ["O", "2e", 0.3097, 0.25, 0.3879], ["O", "2e", 0.6851, 0.25, 0.561], ["O", "2e", 0.8334, 0.25, 0.0587], ["O", "4f", 0.28, 0.5494, 0.1655], ["O", "4f", 0.241, 0.5436, 0.6595]], "relaxed_in": "r²SCAN+U (U = 2.3 eV on Co)", "starting_structure": "a calculated one from the Materials Project"}, "values": {"sites": {"Co": {"Vzz_1e21_V_per_m2": 10.3, "asymmetry": 0.41, "Vzz_axis": "at 80° to its shortest bond (to O)", "isotope": "59Co", "quadrupole_coupling_size_MHz": 105, "highest_NQR_line_MHz": 22.1}, "Sn": {"Vzz_1e21_V_per_m2": 8.24, "asymmetry": 0.79}, "P1": {"Vzz_1e21_V_per_m2": -2.46, "asymmetry": 0.5}, "P2": {"Vzz_1e21_V_per_m2": -3.7, "asymmetry": 0.4}, "O1": {"Vzz_1e21_V_per_m2": 12.1, "asymmetry": 0.28, "isotope": "17O", "quadrupole_coupling_size_MHz": 7.49, "highest_NQR_line_MHz": 2.21}, "O2": {"Vzz_1e21_V_per_m2": 8.91, "asymmetry": 0.27, "isotope": "17O", "quadrupole_coupling_size_MHz": 5.51, "highest_NQR_line_MHz": 1.63}, "O3": {"Vzz_1e21_V_per_m2": 11.5, "asymmetry": 0.46, "isotope": "17O", "quadrupole_coupling_size_MHz": 7.1, "highest_NQR_line_MHz": 2.05}, "O4": {"Vzz_1e21_V_per_m2": 9.57, "asymmetry": 0.14, "isotope": "17O", "quadrupole_coupling_size_MHz": 5.93, "highest_NQR_line_MHz": 1.77}, "O5": {"Vzz_1e21_V_per_m2": -8.9, "asymmetry": 0.84, "isotope": "17O", "quadrupole_coupling_size_MHz": 5.51, "highest_NQR_line_MHz": 1.5}, "O6": {"Vzz_1e21_V_per_m2": 10.3, "asymmetry": 0.81, "isotope": "17O", "quadrupole_coupling_size_MHz": 6.35, "highest_NQR_line_MHz": 1.73}}}, "ground_state": {"method": "r²SCAN+U", "program": "dft", "energy_above_hull_meV_per_atom": 34, "magnetic_order": "antiferromagnetic"}, "notes_on_the_results": {"notes": ["By Löwdin's projections, Co's d orbitals hold 7.19 electrons, and dxy + dx²−y² − (dxz + dyz)/2 − dz² is +0.20, with z along the axis of Vzz. These counts move charge from anions to cations, so they compare only between sites with like neighbours, and to about 0.03 electron. A positive imbalance makes Vzz more positive, but uneven p orbitals, which aren't counted, often outweigh it.", "Where the asymmetry is near 1, Vzz's sign and axis say little.", "The remaining notes are on the crystal's structure and ground state.", "The electrons with a U may settle in several states, and this is the lowest that a search found in this cell."]}, "run_times": {"this_property": ["r²SCAN+U single point with electric field gradients (48 atoms, 64 k-points, spin-polarised): 63 s on 16 vCPUs (AMD EPYC).", "r²SCAN+U single point (48 atoms, 64 k-points, spin-polarised): 1.7 min on 16 vCPUs (AMD EPYC).", "Together these used 44 vCPU-minutes."]}}